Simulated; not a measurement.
{"formula": "Y2MgHfO6", "space_group": "P2_1/c", "property": "band gap under pressure", "method": {"name": "r²SCAN, from cells of slightly less and more volume with the shape and atoms relaxed, at 0 K", "program": "dft", "known_error": "In our tests of r²SCAN on nine mostly stiff crystals without moments, the gap's dE/d ln V was on average 1.0 eV from the measured one and its dE/dP 7 meV per GPa, though a soft crystal's error per GPa can be many times that."}, "notes": ["The slopes leave out spin–orbit coupling, which can change them.", "The remaining notes are on the crystal's structure and ground state.", "The gap in r²SCAN is typically 20 to 30% too narrow, by our tests."], "caution": "Some of these results are doubtful; see the notes after them.", "values": {"gap_slope_with_pressure_meV_per_GPa": -10.2, "gap_slope_with_log_volume_eV": 1.6, "least_direct_gap_slope_with_log_volume_eV": 0.69, "hydrostatic_bulk_modulus_GPa": 157}, "structure": {"cell": {"a": 5.397, "b": 5.677, "c": 9.487, "beta": 123.67}, "sites": [["Y", "4e", 0.225, 0.0629, 0.7466], ["Mg", "2a", 0, 0, 0], ["Hf", "2d", 0.5, 0, 0.5], ["O", "4e", 0.1295, 0.1941, 0.4373], ["O", "4e", 0.2372, 0.6985, 0.4295], ["O", "4e", 0.3808, 0.0547, 0.2526]], "relaxed_in": "r²SCAN", "starting_structure": "a guess, made by putting other elements into a known structure and scaling its cell"}, "ground_state": {"method": "r²SCAN", "program": "dft", "energy_above_hull_meV_per_atom": 37, "band_gap_eV": 5.32, "band_gap_with_spin_orbit_eV": 5.31, "magnetic_order": "none"}, "notes_on_the_results": {"notes": ["With 2% less and more volume (steps of 0.02 in ln V), and the shape and atoms relaxed, the pressure changes by +3.33 and −2.96 GPa, which is a bulk modulus of 157 GPa. Each 1% of volume changes a by 0.28%, b by 0.18% and c by 0.42%, and the angles too.", "The r²SCAN gap changes by −34 meV when squeezed and by +30 meV when stretched, so dE/d ln V is 1.60 eV and dE/dP is −10.2 meV per GPa.", "The least direct gap changes by −15 meV when squeezed and by +13 meV when stretched, so its dE/d ln V is 0.69 eV and its dE/dP is −4.4 meV per GPa.", "A slope of under 1 eV in the volume is within the method's error, so even its sign is unsure."]}, "run_times": {"this_property": ["r²SCAN relaxation in a fixed cell, 9 runs (20 atoms, 160 k-points): from 12 s (3 steps) to 26 s (4 steps) on 16 vCPUs (AMD EPYC), summing to 2.6 min.", "r²SCAN single point with band energies, 3 runs (20 atoms, 36 k-points): from 6 s (bands at 55 k-points) to 8 s (bands at 46 k-points) on 16 vCPUs (AMD EPYC), summing to 22 s.", "Together these used 48 vCPU-minutes."]}}